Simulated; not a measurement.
{"formula": "TaCoSn", "space_group": "F-43m", "property": "surface energy and band edges", "of": {"face": "(1 0 0)", "terminations": ["Co, with TaSn at 1.48 Å beneath it as cut", "TaSn, with Co at 1.48 Å beneath it as cut"]}, "method": {"name": "r²SCAN on a slab", "program": "dft"}, "notes": ["The cut breaks 11.4 Co–Sn (2.56 Å), 11.4 Ta–Co (2.56 Å) and 11.4 Ta–Sn (2.96 Å) bonds per nm², for the two new faces together.", "The slab's two sides differ, so its energy and stress are their means, and any pair of numbers is in the order of the terminations.", "The slab is bare and stoichiometric. A learned potential (PET-OMat) chose its cut.", "The values leave out spin–orbit coupling.", "The remaining notes are on the crystal's structure and ground state.", "In an intermetallic compound, boride, carbide or silicide of a transition metal, the gap in r²SCAN can be too wide as well as too narrow."], "caution": "Some of these results are doubtful; see the notes after them.", "values": {"mean_surface_energy_J_per_m2": null, "ionisation_energy_eV": null, "electron_affinity_eV": null}, "structure": {"cell": {"a": 5.919}, "sites": [["Ta", "4a", 0, 0, 0], ["Co", "4c", 0.25, 0.25, 0.25], ["Sn", "4b", 0.5, 0.5, 0.5]], "relaxed_in": "r²SCAN", "starting_structure": "a calculated one from the Materials Cloud three-dimensional crystals database, as copied in the data set Massive Atomic Diversity", "slab": {"atoms": 42, "thickness_A": 20.7, "surface_cell": {"a": 5.92, "b": 5.92, "gamma": 90.0}}}, "ground_state": {"method": "r²SCAN", "program": "dft", "energy_above_hull_meV_per_atom": 0, "magnetic_order": "none"}, "notes_on_the_results": {"notes": ["As cut, the slab has an electric field inside, from a polar cut or from charge that passes between its sides, and it wasn't relaxed. Another termination of this face needn't have one. Such a field tilts a slab's levels, and makes its energy depend on its thickness. So its figures are unreliable, and none is given as a value."], "on_the_method": {"known_error": "None applies, since it gives no value."}}, "run_times": {"this_property": ["The learned potential PET-OMat, first guess at the structure, which DFT may not use (3 atoms): 10 s on 4 vCPUs (AMD EPYC).", "The learned potential PET-OMat, screening and relaxations of candidate slabs, 4 runs (at most 128 atoms): from 27 s (1 face) to 99 s (7 faces) on 16 vCPUs, summing to 3.4 min.", "r²SCAN single point, 13 runs: from 8 s (3 atoms, 200 k-points) to 1.8 min (3 atoms, 3,848 k-points) on 4 vCPUs (AMD EPYC), summing to 9.4 min.", "r²SCAN single point, 18 runs: from 23 s (42 atoms, 16 k-points, cell with vacuum) to 7.0 min (72 atoms, 56 k-points, cell with vacuum) on 16 vCPUs (AMD EPYC), summing to 39 min.", "r²SCAN relaxation in a fixed cell, 10 runs (cell with vacuum): from 29 s (27 atoms, 16 k-points, 6 steps) to 6.1 min (72 atoms, 25 k-points, 6 steps) on 16 vCPUs (AMD EPYC), summing to 18 min.", "r²SCAN relaxation in a fixed cell (21 atoms, 12 k-points, cell with vacuum, 7 steps): 75 s on 4 vCPUs (AMD EPYC).", "r²SCAN single point with band energies, 2 runs (cell with vacuum): 52 s (30 atoms, 35 k-points, bands at 33 k-points) and 1.8 min (42 atoms, 100 k-points, bands at 28 k-points) on 16 vCPUs (AMD EPYC).", "r²SCAN single point with band energies, 2 runs (3 atoms, bands at 1 k-point): 6 s (7×7×7 k-mesh) and 6 s (5×5×5 k-mesh) on 4 vCPUs (AMD EPYC).", "HSE06 single point with band energies (3 atoms, 7×7×7 k-mesh, bands at 4 k-points): 13 s on 16 vCPUs (Intel Xeon 6975P-C).", "HSE06 single point, 3 runs (cell with vacuum): from 7.1 min (21 atoms, 12 k-points) to 47 min (30 atoms, 16 k-points) on 16 vCPUs (AMD EPYC), summing to 88 min.", "HSE06 single point (54 atoms, 9 k-points, cell with vacuum): 8.3 min on 16 vCPUs (AMD EPYC).", "Together these used 43 vCPU-hours.", "These runs were for 7 cuts of its faces together."]}}